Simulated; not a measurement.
{"formula": "SrCa3Ni8", "space_group": "R3m", "property": "electric field gradients and quadrupole couplings", "method": {"name": "r²SCAN", "program": "our DFT code", "known_error": "In our tests on 74 crystals, none a known magnet or with a U, 83 quadrupole couplings lay typically 10% from the measured ones, but small ones can be far off, and in four salts with nearly degenerate d orbitals Fe's Mössbauer splittings were mostly 1.6 to 3 times too large."}, "notes": ["The gradients are for atoms at rest. Vzz is the tensor's principal value of largest size. A coupling is the size of eQVzz/h, for the isotope's tabulated quadrupole moment Q (Stone, IAEA, INDC(NDS)-0833, 2021). A site's number counts its element's sites in the structure's order.", "The gradient at Ni1, Ni2, Ni3 and Ni4 is less sure than the known error says. In our repeats of gradients over 0.3 × 10²¹ V/m² that passed our other checks, our DFT code's and VASP's sizes differed by over a quarter at 17 of 48 sites of Ni and 12 of 44 of Ir, against 4% of all others.", "The gradients are those of the magnetic state, whose order, uneven filling of the orbitals or slight distortion can give a site a gradient or an asymmetry that the structure's symmetry forbids. Where it makes a site's atoms differ, the largest is given. An NQR line leaves out the hyperfine field of that order, which would split it."], "caution": "Some of these results are doubtful; see the notes after them.", "values": {"sites": {"Sr": {"Vzz_1e21_V_per_m2": -0.22, "asymmetry": 0.0, "isotope": "87Sr", "quadrupole_coupling_size_MHz": 1.63, "highest_NQR_line_MHz": 0.272}, "Ca1": {"Vzz_1e21_V_per_m2": 0.42, "asymmetry": 0.0, "Vzz_axis": "along c (towards a neighbouring Sr)", "isotope": "43Ca", "quadrupole_coupling_size_MHz": 0.418, "highest_NQR_line_MHz": 0.089}, "Ca2": {"Vzz_1e21_V_per_m2": 0.03}, "Ca3": {"Vzz_1e21_V_per_m2": -0.35, "asymmetry": 0.0, "Vzz_axis": "along c (towards a neighbouring Ca)", "isotope": "43Ca", "quadrupole_coupling_size_MHz": 0.345, "highest_NQR_line_MHz": 0.074}, "Ni1": {"Vzz_1e21_V_per_m2": -2.81, "asymmetry": 0.0, "isotope": "61Ni", "quadrupole_coupling_size_MHz": 11.0, "highest_NQR_line_MHz": 5.5}, "Ni2": {"Vzz_1e21_V_per_m2": -1.48, "asymmetry": 0.0, "isotope": "61Ni", "quadrupole_coupling_size_MHz": 5.8, "highest_NQR_line_MHz": 2.9}, "Ni3": {"Vzz_1e21_V_per_m2": -2.05, "asymmetry": 0.22, "isotope": "61Ni", "quadrupole_coupling_size_MHz": 8.05, "highest_NQR_line_MHz": 4.05}, "Ni4": {"Vzz_1e21_V_per_m2": -2.08, "asymmetry": 0.18, "isotope": "61Ni", "quadrupole_coupling_size_MHz": 8.14, "highest_NQR_line_MHz": 4.09}}}, "structure": {"cell": {"a": 5.075, "c": 24.914}, "sites": [["Sr", "3a", 0, 0, 0], ["Ca", "3a", 0, 0, 0.1258], ["Ca", "3a", 0, 0, 0.4998], ["Ca", "3a", 0, 0, 0.6238], ["Ni", "3a", 0, 0, 0.3117], ["Ni", "3a", 0, 0, 0.8127], ["Ni", "9b", 0.1662, 0.8338, 0.3975], ["Ni", "9b", 0.168, 0.832, 0.8942]], "relaxed_in": "r²SCAN", "starting_structure": "a calculated one from the Alexandria database"}, "ground_state": {"method": "r²SCAN", "program": "our DFT code", "energy_above_hull_meV_per_atom": 47, "magnetic_order": "ferromagnetic", "kind_of_order_is_decided_in_this_method": false}, "notes_on_the_results": {"notes": ["At Sr, Ni1, Ni2, Ni3 and Ni4, a coarser mesh of k-points may change the gradient by up to a quarter, or by 0.04 × 10²¹ V/m² where it is small.", "At Ca2 the asymmetry comes out as 0.00, with Vzz along c (towards a neighbouring Ca), and 43Ca's coupling and highest NQR line as 0.025 and 0.005 MHz. Only Vzz is given as a value, and it shows only that the gradient is near zero, since in a metal so small a one may be mostly the k-mesh's noise.", "The remaining notes are on the crystal's structure and ground state.", "The magnetic order is undecided, since the lowest states are too close to rank with confidence. DFT often gives a metal weak moments that the real one lacks, so this one's may not be real."]}, "run_times": {"this_property": ["Our DFT code, r²SCAN single point with electric field gradients, 2 runs (12 atoms, spin-polarised): 49 s (500 k-points) and 2.1 min (1,323 k-points) on 16 vCPUs (AMD EPYC)."]}}